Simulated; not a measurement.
{"formula": "Ca4Al6O12S", "space_group": "I-43m", "property": "Bader charges", "method": {"name": "r²SCAN, with Bader's analysis of the density", "program": "our DFT code", "known_error": "In our tests on over 100 crystals, our DFT code's and VASP's mean charges of an element differed by 0.01 e in the median, and by about 0.3 e at most, in perchlorates, where our DFT code's match a calculation with all the electrons."}, "notes": ["A Bader charge is not an oxidation state: in a salt it's usually smaller, and in an alloy it also counts how the atoms share the space.", "Our own script averages the atoms' charges, and gives any maximum of the density on a bond between two like atoms of a non-metal or metalloid to those atoms.", "The remaining notes are on the crystal's structure and ground state.", "The gap in r²SCAN is typically 20 to 30% too narrow, by our tests."], "values": {"mean_charges_e": {"Ca": 1.61, "Al": 2.56, "O": -1.69, "S": -1.54}, "mean_basin_volumes_Å3": {"Ca": 14.2, "Al": 3.5, "O": 19.8, "S": 51.1}}, "structure": {"cell": {"a": 9.022}, "sites": [["Ca", "8c", 0.1777, 0.1777, 0.1777], ["Al", "12d", 0.25, 0.5, 0], ["O", "24g", 0.146, 0.146, 0.4252], ["S", "2a", 0, 0, 0]], "relaxed_in": "r²SCAN", "starting_structure": "a calculated one from the Materials Project"}, "ground_state": {"method": "r²SCAN", "program": "our DFT code", "energy_above_hull_meV_per_atom": 11, "magnetic_order": "none"}, "run_times": {"this_property": ["Our DFT code, r²SCAN single point with Bader charges (23 atoms, 5×5×5 k-mesh): 12 s on 4 vCPUs (AMD EPYC)."]}}